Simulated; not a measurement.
{"formula": "LaCuAl4", "space_group": "Cmcm", "property": "relaxed structure and formation energy", "method": {"name": "r²SCAN", "program": "dft", "known_error": "On alloys and other crystals with few anions or none in our tests, it missed measured formation enthalpies by 0.05 eV per atom and volumes by 1.5% on average. Its competing phases and elements may have used any of our builds. Put on one zero, their energies agreed within 0.13 meV per atom in nine of ten, but about one magnetic run in fifty ended in another state."}, "notes": ["A learned potential took the relaxation's first steps, and DFT finished it. No distortion of lower symmetry was looked for, except any that an order of spins or orbitals brings, so the crystal may be unstable against one.", "The hull is built from a list of measured and predicted phases of these elements, in the same method. Most of those were relaxed by a learned potential and then loosely by DFT, which in a few left the potential's cell as it was.", "In our tests the cohesive energies of 22 transition metals missed by 0.4 eV per atom on average, and a compound carries its elements' errors in proportion.", "The states at the Fermi level are averaged over about 0.1 eV.", "A label such as Al1 counts that element's sites, in the structure's order.", "The formation energy is relative to double hcp La, fcc Cu and fcc Al.", "Our list of phases has no other structure of this formula, so none was compared."], "structure": {"cell": {"a": 4.18, "b": 15.935, "c": 6.748}, "sites": [["La", "4c", 0, 0.3877, 0.25], ["Cu", "4c", 0, 0.7288, 0.25], ["Al", "4a", 0, 0, 0], ["Al", "4c", 0, 0.5787, 0.25], ["Al", "8f", 0, 0.1874, 0.0567]], "relaxed_in": "r²SCAN", "before_relaxation": {"source": "a calculated one from the Alexandria database", "space_group": "Cmcm", "cell": {"a": 4.202, "b": 15.951, "c": 6.809}, "sites": [["La", "4c", 0, 0.3872, 0.25], ["Cu", "4c", 0, 0.7291, 0.25], ["Al", "4a", 0, 0, 0], ["Al", "4c", 0, 0.5779, 0.25], ["Al", "8f", 0, 0.186, 0.056]]}}, "values": {"formation_energy_eV_per_atom": -0.396, "energy_above_hull_meV_per_atom": 44, "cohesive_energy_eV_per_atom": 4.09, "band_gap_eV": 0.0, "states_at_fermi_level_per_eV_per_atom": 0.28, "unenhanced_sommerfeld_coefficient_mJ_per_K2_per_mol_of_atoms": 0.67, "density_g_per_cm3": 4.59, "volume_Å3_per_atom": 18.73, "magnetic_order": "none", "dimensions_of_bonding": 3, "is_polar": false, "nearest_neighbours_Å": {"Cu–Al": 2.39, "Al–Al": 2.61, "La–Al": 3.04}, "neighbours": {"La": "13 Al at 3.04 to 3.45 Å and 2 Cu at 3.28 Å", "Cu": "7 Al (1 at 2.39, 2 at 2.46 and 4 at 2.55 Å) and 2 La at 3.28 Å", "Al1": "6 Al (4 at 2.96 and 2 at 3.01 Å) and 4 La at 3.23 Å", "Al2": "1 Cu at 2.39 Å, 8 Al (4 at 2.96 and 4 at 3.01 Å) and 3 La (1 at 3.04 and 2 at 3.42 Å) [distorted cuboctahedron]", "Al3": "3 Cu (1 at 2.46 and 2 at 2.55 Å), 6 Al (1 at 2.61, 2 at 2.99 and 3 at 3.01 Å) and 3 La (2 at 3.18 and 1 at 3.45 Å)"}, "lowest_mixture_of_other_formulas": [{"formula": "La2CuAl7", "space_group": "P4mm", "share_of_atoms": 0.556, "formation_energy_eV_per_atom": -0.457, "structure_is_from": "the Materials Project"}, {"formula": "LaCu2Al5", "space_group": "Immm", "share_of_atoms": 0.444, "formation_energy_eV_per_atom": -0.417, "structure_is_from": "Alexandria"}], "energy_above_that_mixture_meV_per_atom": 44}, "notes_on_the_results": {"notes": ["The relaxed crystal is itself among the listed phases, one from Alexandria.", "No lower state came from starting with parallel spins.", "Its electrons could fill whole bands, but these overlap the next by at least 1.24 eV."]}, "run_times": {"relaxation_and_ground_state": ["The learned potential PET-MAD, first guess at the structure, which DFT may not use (12 atoms): 10 s on 4 vCPUs (AMD EPYC).", "r²SCAN single point, 5 runs (12 atoms): from 10 s (160 k-points, light settings) to 23 s (384 k-points) on 4 vCPUs (AMD EPYC), summing to 86 s.", "r²SCAN relaxation (12 atoms, 162 k-points, 6 steps): 10 s on 16 vCPUs (AMD EPYC).", "r²SCAN single point with band energies (12 atoms, 200 k-points, bands at 217 k-points): 9 s on 16 vCPUs (AMD EPYC).", "Together these used 11 vCPU-minutes."]}}